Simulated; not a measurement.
{"formula": "YBiCr2O6", "space_group": "R3", "property": "relaxed structure and formation energy", "method": {"name": "r²SCAN+U (U = 1 eV on Cr)", "program": "dft", "known_error": "On oxides and halides with a U in our tests, it missed measured formation enthalpies by 0.03 eV per atom and volumes by 1% on average. Its competing phases and elements may have used one too. Put on one zero, their energies agreed within 0.13 meV per atom in nine of ten, but about one magnetic run in fifty ended in another state."}, "notes": ["A learned potential took the relaxation's first steps, and DFT finished it. No distortion of lower symmetry was looked for, except any that an order of spins or orbitals brings, so the crystal may be unstable against one.", "The values with spin–orbit coupling rest on a further run, with no atom moved and the spins started along c. All the others leave it out. In our tests on four compounds of Pb, formation energies lay 0.12 eV per atom below measured enthalpies on average without the coupling, and 0.03 below with it.", "The hull is built from a list of measured and predicted phases of these elements, in the same method. Most of those were relaxed by a learned potential and then loosely by DFT, which in a few left the potential's cell as it was.", "The energies of the metals with a U, and of O₂, F₂ and Cl₂, each have a shift that is fitted to measured formation enthalpies.", "A label such as Cr1 counts that element's sites, in the structure's order.", "Our list of phases has no other structure of this formula, so none was compared.", "In our tests on oxides, the gap in r²SCAN with a U missed measured ones by 0.5 eV on average, and was about as often too wide as too narrow.", "With spin–orbit coupling a gap in r²SCAN+U is usually too narrow, so it needn't be nearer the real one than the gap without.", "r²SCAN+U can choose the wrong magnetic order, or give one to a crystal that really has none."], "structure": {"cell": {"a": 5.466, "c": 13.326}, "sites": [["Y", "3a", 0, 0, 0], ["Bi", "3a", 0, 0, 0.5001], ["Cr", "3a", 0, 0, 0.2287], ["Cr", "3a", 0, 0, 0.7293], ["O", "9b", 0.0823, 0.7335, 0.3036], ["O", "9b", 0.098, 0.3455, 0.8051]], "relaxed_in": "r²SCAN+U (U = 1 eV on Cr)", "before_relaxation": {"source": "a calculated one from the Alexandria database", "space_group": "R3", "cell": {"a": 5.541, "c": 13.662}, "sites": [["Y", "3a", 0, 0, 0], ["Bi", "3a", 0, 0, 0.4986], ["Cr", "3a", 0, 0, 0.2251], ["Cr", "3a", 0, 0, 0.7251], ["O", "9b", 0.0777, 0.7273, 0.2982], ["O", "9b", 0.0942, 0.3492, 0.7987]]}}, "values": {"formation_energy_eV_per_atom": -2.501, "energy_above_hull_meV_per_atom": 49, "band_gap_eV": 2.71, "gap_is_direct": false, "least_direct_gap_eV": 2.81, "density_g_per_cm3": 7.19, "volume_Å3_per_atom": 11.49, "magnetic_order": "ferrimagnetic", "kind_of_order_is_decided_in_this_method": true, "net_moment_μB_per_formula_unit": 0.0, "formation_energy_with_spin_orbit_eV_per_atom": -2.452, "band_gap_with_spin_orbit_eV": 2.39, "dimensions_of_bonding": 3, "is_polar": true, "nearest_neighbours_Å": {"Cr–O": 1.97, "Y–O": 2.27, "Bi–O": 2.36}, "neighbours": {"Y": "9 O (3 at 2.27, 3 at 2.43 and 3 at 3.10 Å) and 1 Cr at 3.05 Å [3 more O at 3.26 Å]", "Bi": "6 O (3 at 2.36 and 3 at 2.42 Å)", "Cr1": "6 O (3 at 1.98 and 3 at 1.99 Å) [CrO₆ octahedron, angles 87 to 97°]", "Cr2": "6 O (3 at 1.97 and 3 at 2.01 Å) [CrO₆ octahedron, angles 86 to 96°]", "O1": "2 Cr at 1.99 and 2.01 Å (150° apart), 1 Y at 2.27 Å and 1 Bi at 2.42 Å", "O2": "2 Cr at 1.97 and 1.98 Å (155° apart), 1 Bi at 2.36 Å and 2 Y at 2.43 and 3.10 Å"}, "shortest_distances_of_other_pairs_Å": {"Bi–Cr": 3.05, "Cr–Cr": 3.85, "Y–Bi": 3.86}, "lowest_mixture_of_other_formulas": [{"formula": "YCrO3", "space_group": "Pnma", "share_of_atoms": 0.5, "formation_energy_eV_per_atom": -3.226, "structure_is_from": "the Materials Project"}, {"formula": "Bi2O3", "space_group": "P2_1/c", "share_of_atoms": 0.25, "formation_energy_eV_per_atom": -1.373, "structure_is_from": "the Materials Project"}, {"formula": "Cr2O3", "space_group": "R-3c", "share_of_atoms": 0.25, "formation_energy_eV_per_atom": -2.375, "structure_is_from": "the Materials Project"}], "energy_above_that_mixture_meV_per_atom": 49}, "notes_on_the_results": {"notes": ["Through its 9 O, Y shares faces with 2 Cr, edges with 3 Bi and 6 Cr, and corners with 6 Y and 3 Bi. Through its 6 O, Bi shares a face with 1 Cr, edges with 3 Y and 3 Cr, and corners with 3 Y and 3 Cr. Through its 6 O, Cr1 shares a face with 1 Y, edges with 3 Y and 3 Bi, and corners with 6 Cr (Cr–O–Cr 150 to 155°). Through its 6 O, Cr2 shares faces with 1 Y and 1 Bi, edges with 3 Y, and corners with 3 Bi and 6 Cr (Cr–O–Cr 150 to 155°).", "The formation energy is relative to hcp Y (ferromagnetic in r²SCAN, unlike the real metal; the moments lower that metal by about 40 meV per Y atom), rhombohedral Bi, Cr's fitted energy and O₂'s fitted energy.", "Its opposed Cr moments are equal, as in an antiferromagnet, and it counts as ferrimagnetic only because no symmetry relates their sites.", "Occupations of the d shells' natural orbitals, out of 1 for each spin, with U = 1 eV on Cr: Cr1, majority 0.98 × 3, 0.30 × 2 and minority 0.24 × 2, 0.10 × 3; Cr2, majority 0.98 × 3, 0.30 × 2 and minority 0.24 × 2, 0.10 × 3.", "The band gap runs from the top of the valence bands at the zone-boundary point k = (0, 0, 1.5) in the spin of the positive moments to the bottom of the conduction bands at the zone-boundary point k = (0, 0, 1.5) in the other. The least direct gap within one spin lies at the zone-boundary point k = (0, 0, 1.5). Here k is in the reciprocal axes of the conventional cell."]}, "run_times": {"relaxation_and_ground_state": ["The learned potential PET-OMat, first guess at the structure, which DFT may not use (10 atoms): 10 s on 4 vCPUs (AMD EPYC).", "r²SCAN+U single point, 10 runs: from 6 s (10 atoms, 98 k-points, light settings) to 21 s (10 atoms, 7×7×7 k-mesh, spin-polarised) on 4 vCPUs (AMD EPYC), summing to 2.0 min.", "r²SCAN+U single point, 4 runs (20 atoms, spin-polarised, light settings): from 15 s (54 k-points) to 20 s (64 k-points) on 16 vCPUs (AMD EPYC), summing to 70 s.", "r²SCAN+U relaxation, 3 runs (spin-polarised): from 11 s (10 atoms, 98 k-points, 6 steps) to 15 s (10 atoms, 98 k-points, 8 steps) on 16 vCPUs (AMD EPYC), summing to 38 s.", "r²SCAN+U single point with band energies, 2 runs (10 atoms, 7×7×7 k-mesh, spin-polarised): 13 s (bands at 93 k-points) and 13 s (bands at 26 k-points) on 16 vCPUs (AMD EPYC).", "r²SCAN+U single point with band energies, 2 runs (10 atoms, spin-polarised): 12 s (4×4×4 k-mesh, bands at 13 k-points) and 20 s (7×7×7 k-mesh, bands at 7 k-points) on 4 vCPUs (AMD EPYC).", "r²SCAN+U+SOC single point with band energies (10 atoms, 4×4×4 k-mesh, bands at 13 k-points): 50 s on 4 vCPUs (AMD EPYC).", "r²SCAN+U+SOC single point with band energies (10 atoms, 4×4×4 k-mesh, with a search for the band edges over many further k-points): 96 s on 16 vCPUs (AMD EPYC).", "Together these used 76 vCPU-minutes."]}}